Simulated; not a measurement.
{"formula": "Zn3BeO4", "space_group": "Pmn2_1", "property": "point defect", "of": {"defect": "Be vacancy"}, "method": {"name": "HSE06 supercell at one k-point, with the atoms held where r²SCAN left them after a search in PBEsol, and corrected for its size", "program": "VASP 6.6.1, with our DFT code for the band gap and the permittivities, and pydefect 0.10.1 for the correction"}, "notes": ["Charges from +4 to −2 were calculated, in a supercell of 64 atoms whose images lie 9.6 Å apart. There, at one mean-value k-point, away from Γ, VASP relaxed 40 defect structures with PBEsol, and then, with r²SCAN, the best at each charge that the defect held. A relaxation stops, often at its first step in the second functional, once it is predicted to gain under 4 meV more in the first or 8 meV in the second, and that gain is counted. One that runs out of steps may have up to 50 meV left. The size correction (after Kumagai and Oba) uses a static permittivity of 8.3 to 9.0 by axis.", "At a charge of 0 or above, the vacancy's holes can bond the anions around it in many ways. So further starting structures brought those anions together, or moved one towards the empty site. The most promising new structures, if any, were also relaxed in r²SCAN, and count where it finds them clearly lower. A still lower one isn't ruled out.", "Only the nearest neighbours are listed, so longer bonds may be left out.", "The remaining notes are on the crystal's structure and ground state.", "The gap of an oxide of Zn, Cd, In or tetravalent Sn in r²SCAN is often half the real one."], "caution": "Some of these results are doubtful; see the notes after them.", "structure": {"cell": {"a": 6.163, "b": 5.35, "c": 5.011}, "sites": [["Zn", "2a", 0, 0.1536, 0], ["Zn", "4b", 0.2476, 0.3283, 0.4979], ["Be", "2a", 0, 0.8273, 0.4966], ["O", "2a", 0, 0.1199, 0.6066], ["O", "2a", 0, 0.8229, 0.1689], ["O", "4b", 0.2231, 0.6817, 0.6047]], "relaxed_in": "r²SCAN", "starting_structure": "a calculated one from the Alexandria database"}, "values": {"host_band_gap_eV": 3.48, "stable_charges": null, "transition_levels": [{"charges": "+2/0", "above_valence_band_eV": null, "below_conduction_band_eV": null}, {"charges": "0/-1", "above_valence_band_eV": null, "below_conduction_band_eV": null}, {"charges": "-1/-2", "above_valence_band_eV": 1.63, "below_conduction_band_eV": 1.86}]}, "ground_state": {"method": "r²SCAN", "program": "our DFT code", "energy_above_hull_meV_per_atom": 23, "magnetic_order": "none"}, "notes_on_the_results": {"notes": ["VASP then ran HSE06 on seven of the defect's structures and on the perfect cell, with the atoms held. Those are the states that were stable in r²SCAN or might become so, and the hybrid hasn't tested any other charge. The valence-band top is the perfect cell's highest level, moved by r²SCAN's step from its k-point to the true top, and the gap of 3.5 eV is HSE06's by our DFT code.", "The study in r²SCAN has these doubts. The closed shell at a charge of 0 came out unstable beside a stable open one, from whose structure it wasn't started. So a lower form or spin of it may have been missed, and its energy and levels aren't settled. With the Fermi level at the conduction-band bottom, Zn on Be's site and a distant vacancy of Zn together cost 0.8 eV less, so there this vacancy may turn into such a pair. The hybrid ran only on its structures, so a level beside a charge of 0 isn't settled here either.", "A hybrid can put a charge's structures and spins in another order than r²SCAN does, and tends to favour bonds between anions. So any other one that r²SCAN had relaxed was to be repeated too, if by r²SCAN's differences of energy it would come within 0.2 eV of being stable in HSE06, within 0.5 eV at a charge that HSE06 hadn't yet run, or within 0.8 eV where it has more such bonds than r²SCAN's choice. That added two runs, at a charge of +2 and 0. For the charge of +2, a state with one more such bond and no unpaired electron lies 0.43 eV below the first one that HSE06 ran, and takes its place. r²SCAN had put it 0.09 eV above its own choice.", "The level (−1/−2) lies 1.63 eV above the valence-band top and 1.86 eV below the conduction-band bottom.", "Counting from the valence-band top, the study from r²SCAN's energies, in the same gap, has (+3/+2) at 0.06 eV; (+2/+1) at 0.65 eV; (+1/−1) at 0.67 eV; (−1/−2) at 2.01 eV. Not all of that study's levels are settled.", "At a charge of −2, its 4 nearest O (at first 1.64 to 1.67 Å away) move about 0.3 Å outwards. At a charge of −1, with one unpaired electron and 69% of the atoms' spin on one O, its 4 nearest O (at first 1.64 to 1.67 Å away) move by 0.1 to 0.4 Å outwards. At a charge of 0, its 4 nearest O (at first 1.64 to 1.67 Å away) move by up to 0.3 Å outwards and 0.4 Å inwards, and two O have formed a bond of 1.54 Å. At a charge of +2, one O atom nearby moves 1.5 Å, into the empty site, and then has 2 O at 1.48 Å.", "At a charge of +2, HSE06 leaves a force of 1.2 eV/Å, net of any in the perfect cell, on an atom, so that state might gain up to some tenths of an eV by relaxing.", "HSE06 often makes so wide a gap too narrow, by a few tenths of an eV or, in the widest, by over 2 eV, so levels may lie further from one edge or both than is given, and one just inside the true gap may be missed.", "Separate calculations, on this crystal or similar ones, suggest that, at a charge of −1 or −2, the vacancy may have a lower structure than this search found, in which an atom of another element has left its own site for the empty one. So the values that this is estimated to change most aren't given, and others may be off by some tenths of an eV. The other values and notes are for the structures that were found, which may persist behind a barrier that wasn't calculated.", "The remaining notes are on the crystal's structure and ground state.", "Learned potentials relaxed some other structures of this formula and put them higher, and DFT didn't calculate them, so one may still be lower."], "on_the_method": {"known_error": "This sort of defect wasn't checked systematically, but donors' levels deeper than 0.1 eV were 0.3 eV from measured ones on average, and anion vacancies' 0.5 eV."}}, "run_times": {"this_property": ["Our DFT code, r²SCAN single point (16 atoms, 72 k-points): 12 s on 4 vCPUs (AMD EPYC).", "Our DFT code, HSE06 single point (16 atoms, 64 k-points): 37 s on 16 vCPUs (AMD EPYC).", "Our DFT code, r²SCAN single point with band energies (16 atoms, 108 k-points, bands at 4 k-points): 17 s on 4 vCPUs (AMD EPYC).", "Our DFT code, r²SCAN DFPT Γ-point phonons, permittivity and Born charges with their ground state (16 atoms, 96 k-points, further k-points of its own for the field's response): 62 s on 16 vCPUs (AMD EPYC).", "pydefect, finite-size charge corrections, 50 runs: 2 to 3 s each on 4 vCPUs (AMD EPYC), summing to 1.9 min.", "Its runs, timed or not, include those on the perfect crystal, and the semilocal search for the defect's structures."]}}